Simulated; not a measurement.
{"series": "Ions by the loss of H from InHFₙ, in the gas", "what_changes": "the number of F ligands, n", "about": "These values are gathered from the members' own records, and the series may have further members that aren't given here. A pair of members is compared in the methods that have both. The methods disagree on it if two put it in opposite orders, each by more than any stated margin, and it's otherwise too close to tell if one is within that margin. Signs are counted likewise. A percentage is null where the mean size is within the margin. Agreement between methods doesn't show that they're right.", "quantities": [{"quantity": "the threshold at 0 K of dissociative attachment, with the electron on what is lost, in eV", "methods_and_checks": ["A threshold is the least energy that an electron has to bring for the parts at rest, with no barrier or resonance calculated, and a negative one means that the step gives out energy. Single points in PySCF, in a triple-zeta basis with diffuse functions (quadruple zeta for CCSD(T)), on ωB97X-D3(BJ) structures, with a shared spin–orbit shift and, unless the value is vertical, zero-point energy. A member may never have been made. Each ion has the lowest form that any start reached. Other isomers weren't searched for, and may lie lower. Thresholds of attachment aren't checked against measurements."], "members": [{"member": "e⁻ + InH → In + H⁻", "ωB97M-V": 1.72, "PBE0-D3(BJ)": 1.78, "r²SCAN-D4": 1.74, "B2GP-PLYP-D3(BJ)": 1.86, "CCSD(T)": 1.74}, {"member": "e⁻ + InHF → InF + H⁻", "ωB97M-V": -0.05, "PBE0-D3(BJ)": 0.12, "r²SCAN-D4": 0.17, "B2GP-PLYP-D3(BJ)": 0.05, "CCSD(T)": -0.09}, {"member": "e⁻ + InHF2 → InF2 + H⁻", "ωB97M-V": 2.18, "PBE0-D3(BJ)": 2.19, "r²SCAN-D4": 2.1, "B2GP-PLYP-D3(BJ)": 2.31, "CCSD(T)": 2.23}], "agreement": {"margin": 0.05, "all methods": {"on_each_member's_sign": {"agree": 2, "disagree": 1}, "on_each_pair's_order": {"agree": 3, "disagree": 0}}, "PBE0-D3(BJ) against ωB97M-V": {"on_each_member's_sign": {"agree": 2, "disagree": 0, "too_close_to_tell": 1}, "on_each_pair's_order": {"agree": 3, "disagree": 0}, "mean_difference": 0.08, "mean_absolute_difference_as_percent_of_the_mean_size": 6.1, "mean_absolute_difference_in_changes_between_members_as_percent_of_their_mean_size": 7.2}, "r²SCAN-D4 against ωB97M-V": {"on_each_member's_sign": {"agree": 2, "disagree": 0, "too_close_to_tell": 1}, "on_each_pair's_order": {"agree": 3, "disagree": 0}, "mean_difference": 0.0533, "mean_absolute_difference_as_percent_of_the_mean_size": 8.1, "mean_absolute_difference_in_changes_between_members_as_percent_of_their_mean_size": 13.5}, "B2GP-PLYP-D3(BJ) against ωB97M-V": {"on_each_member's_sign": {"agree": 2, "disagree": 0, "too_close_to_tell": 1}, "on_each_pair's_order": {"agree": 3, "disagree": 0}, "mean_difference": 0.123, "mean_absolute_difference_as_percent_of_the_mean_size": 9.4, "mean_absolute_difference_in_changes_between_members_as_percent_of_their_mean_size": 1.8}, "CCSD(T) against ωB97M-V": {"on_each_member's_sign": {"agree": 2, "disagree": 0, "too_close_to_tell": 1}, "on_each_pair's_order": {"agree": 3, "disagree": 0}, "mean_difference": 0.01, "mean_absolute_difference_as_percent_of_the_mean_size": 2.8, "mean_absolute_difference_in_changes_between_members_as_percent_of_their_mean_size": 4.0}}}, {"quantity": "the threshold at 0 K of dissociative ionisation, in eV", "methods_and_checks": ["A threshold is the least energy that an electron has to bring for the parts at rest, with no barrier or resonance calculated, and a negative one means that the step gives out energy. Single points in PySCF, in a triple-zeta basis with diffuse functions (quadruple zeta for CCSD(T)), on ωB97X-D3(BJ) structures, with a shared spin–orbit shift and, unless the value is vertical, zero-point energy. A member may never have been made. Each ion has the lowest form that any start reached. Other isomers weren't searched for, and may lie lower. The check that follows covers only the members that are marked as within it. On 16 measured thresholds of dissociative ionisation (of halomethanes, three hydrides and three carbonyls), ωB97M-V is off by a mean of 0.25 eV (2.1%), which passes the limit of 3% that was set beforehand, as do its trends."], "members": [{"member": "e⁻ + InH → In⁺ + H + 2 e⁻", "ωB97M-V": 8.24, "PBE0-D3(BJ)": 8.19, "r²SCAN-D4": 8.33, "B2GP-PLYP-D3(BJ)": 8.1, "CCSD(T)": 8.21}, {"member": "e⁻ + InHF → InF⁺ + H + 2 e⁻", "ωB97M-V": 10.72, "PBE0-D3(BJ)": 10.61, "r²SCAN-D4": 10.72, "B2GP-PLYP-D3(BJ)": 10.62, "CCSD(T)": 10.71}, {"member": "e⁻ + InHF2 → InF2⁺ + H + 2 e⁻", "ωB97M-V": 11.93, "PBE0-D3(BJ)": 11.81, "r²SCAN-D4": 11.88, "B2GP-PLYP-D3(BJ)": 11.87, "CCSD(T)": 11.95}], "agreement": {"margin": 0.05, "all methods": {"on_each_member's_sign": {"agree": 3, "disagree": 0}, "on_each_pair's_order": {"agree": 3, "disagree": 0}}, "PBE0-D3(BJ) against ωB97M-V": {"on_each_member's_sign": {"agree": 3, "disagree": 0}, "on_each_pair's_order": {"agree": 3, "disagree": 0}, "mean_difference": -0.0933, "mean_absolute_difference_as_percent_of_the_mean_size": 0.9, "mean_absolute_difference_in_changes_between_members_as_percent_of_their_mean_size": 1.9}, "r²SCAN-D4 against ωB97M-V": {"on_each_member's_sign": {"agree": 3, "disagree": 0}, "on_each_pair's_order": {"agree": 3, "disagree": 0}, "mean_difference": 0.0133, "mean_absolute_difference_as_percent_of_the_mean_size": 0.5, "mean_absolute_difference_in_changes_between_members_as_percent_of_their_mean_size": 3.8}, "B2GP-PLYP-D3(BJ) against ωB97M-V": {"on_each_member's_sign": {"agree": 3, "disagree": 0}, "on_each_pair's_order": {"agree": 3, "disagree": 0}, "mean_difference": -0.1, "mean_absolute_difference_as_percent_of_the_mean_size": 1.0, "mean_absolute_difference_in_changes_between_members_as_percent_of_their_mean_size": 2.2}, "CCSD(T) against ωB97M-V": {"on_each_member's_sign": {"agree": 3, "disagree": 0}, "on_each_pair's_order": {"agree": 3, "disagree": 0}, "mean_difference": -0.00667, "mean_absolute_difference_as_percent_of_the_mean_size": 0.2, "mean_absolute_difference_in_changes_between_members_as_percent_of_their_mean_size": 1.4}}}, {"quantity": "the threshold at 0 K of dissociative attachment, with the electron on what remains, in eV", "methods_and_checks": ["A threshold is the least energy that an electron has to bring for the parts at rest, with no barrier or resonance calculated, and a negative one means that the step gives out energy. Single points in PySCF, in a triple-zeta basis with diffuse functions (quadruple zeta for CCSD(T)), on ωB97X-D3(BJ) structures, with a shared spin–orbit shift and, unless the value is vertical, zero-point energy. A member may never have been made. Each ion has the lowest form that any start reached. Other isomers weren't searched for, and may lie lower. Thresholds of attachment aren't checked against measurements."], "members": [{"member": "e⁻ + InH → In⁻ + H", "note": "One determinant may give only part of the spin–orbit lowering of the free In⁻, so thresholds that produce it may be too high.", "ωB97M-V": 2.24, "PBE0-D3(BJ)": 1.99, "r²SCAN-D4": 1.97, "B2GP-PLYP-D3(BJ)": 2.14, "CCSD(T)": 2.16}, {"member": "e⁻ + InHF → InF⁻ + H", "ωB97M-V": 0.53, "PBE0-D3(BJ)": 0.41, "r²SCAN-D4": 0.51, "B2GP-PLYP-D3(BJ)": 0.39, "CCSD(T)": 0.44}, {"member": "e⁻ + InHF2 → InF2⁻ + H", "ωB97M-V": -0.23, "PBE0-D3(BJ)": -0.29, "r²SCAN-D4": -0.25, "B2GP-PLYP-D3(BJ)": -0.39, "CCSD(T)": -0.27}], "agreement": {"margin": 0.05, "all methods": {"on_each_member's_sign": {"agree": 3, "disagree": 0}, "on_each_pair's_order": {"agree": 3, "disagree": 0}}, "PBE0-D3(BJ) against ωB97M-V": {"on_each_member's_sign": {"agree": 3, "disagree": 0}, "on_each_pair's_order": {"agree": 3, "disagree": 0}, "mean_difference": -0.143, "mean_absolute_difference_as_percent_of_the_mean_size": 14.3, "mean_absolute_difference_in_changes_between_members_as_percent_of_their_mean_size": 7.7}, "r²SCAN-D4 against ωB97M-V": {"on_each_member's_sign": {"agree": 3, "disagree": 0}, "on_each_pair's_order": {"agree": 3, "disagree": 0}, "mean_difference": -0.103, "mean_absolute_difference_as_percent_of_the_mean_size": 10.3, "mean_absolute_difference_in_changes_between_members_as_percent_of_their_mean_size": 10.1}, "B2GP-PLYP-D3(BJ) against ωB97M-V": {"on_each_member's_sign": {"agree": 3, "disagree": 0}, "on_each_pair's_order": {"agree": 3, "disagree": 0}, "mean_difference": -0.133, "mean_absolute_difference_as_percent_of_the_mean_size": 13.3, "mean_absolute_difference_in_changes_between_members_as_percent_of_their_mean_size": 2.4}, "CCSD(T) against ωB97M-V": {"on_each_member's_sign": {"agree": 3, "disagree": 0}, "on_each_pair's_order": {"agree": 3, "disagree": 0}, "mean_difference": -0.07, "mean_absolute_difference_as_percent_of_the_mean_size": 7.0, "mean_absolute_difference_in_changes_between_members_as_percent_of_their_mean_size": 2.0}}}]}